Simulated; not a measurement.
{"formula": "Fr3ZnH5", "space_group": "I4/mcm", "property": "orbital make-up of the electronic states", "method": {"name": "r²SCAN, with Löwdin's projections of the states", "program": "our DFT code", "known_error": "In our tests on 61 crystals, our DFT code and VASP agreed within 0.05 eV on a centre and 1 point on a share nine times in ten, but another choice of orbitals often changes a share by 10 to 60% of itself, and typically moves a centre by 0.1 eV, or by 0.3 for an early metal's d and 0.7 for a metal's p."}, "notes": ["Our DFT code projects the states on free atoms' orbitals, made orthogonal by Löwdin's method, and our own script averages over energy, so counts and shares are approximate.", "A shell's centre is the mean energy of the middle 80% of its filled states, over all its element's atoms, and its marks are the means around their 10% and 90% points. Its count includes its share of the bonds, so a formally empty shell has one too.", "In our tests against measurement (in arXiv:1505.05245 and arXiv:2007.11150), r²SCAN put the d states of Zn and Cd 1.6 to 3.2 eV too high.", "Energies are from the valence-band top, and states are counted down to −12 eV, or −17 for Zn 3d. A shell may have gaps between its marks, so its centre is a mean and needn't be a level. Weight in a distant band can pull a mark far out, and the centre too.", "The shares of the highest filled and the lowest empty state are means over any states that are degenerate with them. Those within 0.3 eV can differ, since a flatter band nearby can outweigh that state.", "The values leave out spin–orbit coupling.", "The remaining notes are on the crystal's structure and ground state.", "Nearly all the compounds of Fr from which the hull is built are copies of like elements' compounds, so a missing competing phase is likelier than usual.", "The gap in r²SCAN is typically 20 to 30% too narrow, by our tests."], "caution": "Some of these results are doubtful; see the notes after them.", "structure": {"cell": {"a": 8.425, "c": 12.433}, "sites": [["Fr", "4a", 0, 0, 0.25], ["Fr", "8h", 0.1788, 0.6788, 0], ["Zn", "4b", 0, 0.5, 0.25], ["H", "4c", 0, 0, 0], ["H", "16l", 0.1129, 0.6129, 0.3281]], "relaxed_in": "r²SCAN", "starting_structure": "a guess, made by putting other elements into another crystal's structure, with its cell estimated from like compounds, by learned potentials and a fit to DFT's volumes"}, "values": {"filled_shells": {"Zn 3d": {"electrons_per_atom": 10.0, "centre_eV": -5.93, "lower_mark_eV": -6.1, "upper_mark_eV": -5.2}, "H 1s": {"electrons_per_atom": 1.6, "centre_eV": -2.0, "lower_mark_eV": -5.8, "upper_mark_eV": -0.8}}, "shares_within_0.3_eV_of_the_valence_band_top_percent": {"H 1s": 85, "the rest": 15}, "shares_within_0.3_eV_of_the_conduction_band_bottom_percent": {"H 1s": 3, "the rest": 97}, "shares_of_the_highest_filled_state_percent": {"H 1s": 90, "the rest": 10}, "shares_of_the_lowest_empty_state_percent": {"H 1s": 1, "the rest": 99}}, "ground_state": {"method": "r²SCAN", "program": "our DFT code", "energy_above_hull_meV_per_atom": 0, "magnetic_order": "none"}, "notes_on_the_results": {"notes": ["The rest of the states lies in shells that aren't named, such as most elements' outer s, or in no orbital, as between the atoms. At the conduction-band bottom it is so large that the named shells are a poor description. Most metals' empty p shells aren't projected on, so their neighbours' counts and shares take in part of that weight."]}, "run_times": {"this_property": ["Our DFT code, r²SCAN single point with density of states (18 atoms, 4×4×4 k-mesh, 9×9×9 k-mesh for the density of states): 15 s on 16 vCPUs (AMD EPYC)."]}}